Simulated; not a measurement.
{"material": "amorphous In₃₉Sn₃₉Zn₂₂ oxide", "nominal_atomic_percent": {"In": 15.09, "O": 61.32, "Sn": 15.09, "Zn": 8.51}, "how_its_cells_were_made": "The learned potential PET-MAD-S 1.6 cooled 6 melts of about 100 atoms (starting temperature 3400 to 3900 K) at 74 to 85 K/ps, with its pressure corrected to DFT's, to 45% of their starting temperature, and then to 300 K in a few ps. VASP, in r²SCAN+rVV10 without spin, then relaxed each glass's atoms and volume at 0 K. Springs kept the hot anions from pairing. So fast a quench leaves more disorder than a real glass has, and the composition may really crystallise or unmix.", "cell": "Number 6 of 6. One cell's values scatter about the glass's.", "atoms_in_the_cell": {"In": 14, "O": 60, "Sn": 15, "Zn": 9}, "structure": {"method": "A learned potential's quench, last relaxed in r²SCAN+rVV10 by our DFT code.", "cubic_cell_side_angstrom": 10.744, "positions_angstrom": {"In": [[5.87, 7.23, 3.52], [0.18, 4.14, 8.19], [8.2, 10.03, 9.01], [10.58, 2.71, 5.22], [4.98, 0.44, 7.29], [8.12, 7.83, 1.19], [5.46, 9.79, 1.03], [2.49, 3.89, 0.01], [9.64, 0.09, 2.73], [0.15, 7.5, 7.91], [0.01, 3.27, 2.05], [8.26, 4.78, 9.92], [8.6, 5.22, 3.1], [8.24, 5.74, 6.68]], "O": [[5.8, 10.42, 5.54], [9.13, 2.99, 9.1], [10.3, 10.5, 9.55], [4.31, 8.58, 10.32], [4.19, 2.77, 1.01], [7.03, 4.41, 7.98], [6.27, 0.87, 0.37], [1.15, 2.69, 9.34], [0.94, 9.08, 6.59], [4.63, 7.61, 5.35], [9.34, 3.68, 6.56], [3.3, 1.65, 6.61], [2.01, 1.97, 4.15], [9.4, 1.81, 0.97], [8.55, 0.65, 7.38], [4.95, 5.22, 3.18], [6.2, 9.48, 8.06], [2.51, 4.8, 4.24], [1.75, 7.75, 1.06], [9.98, 6.68, 5.77], [6.26, 1.71, 8.39], [3.98, 3.52, 9.09], [7.28, 3.48, 2.89], [0.47, 1.11, 6.43], [1.65, 2.28, 1.28], [6.91, 2.39, 5.61], [9.19, 8.77, 7.62], [10.46, 4.52, 3.94], [4.52, 2.47, 3.92], [3.97, 7.72, 2.52], [1.58, 5.48, 9.59], [9.65, 5.79, 8.38], [6.68, 3.5, 0.14], [3.64, 9.46, 7.21], [1.86, 6.62, 6.7], [7.09, 8.92, 10.36], [9.46, 4.69, 1.05], [1.47, 4.99, 1.7], [9.58, 9.9, 4.64], [1.31, 3.93, 6.32], [10.0, 1.94, 3.48], [4.71, 4.24, 6.05], [6.81, 6.23, 10.29], [3.7, 10.59, 1.99], [2.68, 9.75, 4.49], [4.3, 6.54, 8.69], [7.53, 0.64, 2.81], [9.63, 7.08, 2.71], [7.09, 6.21, 2.08], [3.85, 0.74, 9.26], [3.84, 5.62, 0.67], [6.57, 8.8, 2.35], [9.2, 9.63, 1.16], [7.34, 5.29, 4.85], [9.92, 7.45, 10.56], [0.92, 10.11, 1.92], [1.59, 8.47, 9.34], [1.81, 7.27, 3.95], [6.72, 7.03, 7.43], [7.41, 7.95, 4.84]], "Sn": [[6.18, 8.56, 6.22], [2.43, 9.01, 2.65], [5.92, 7.67, 9.2], [3.13, 3.25, 5.36], [6.0, 3.85, 4.45], [0.2, 9.14, 0.22], [10.06, 10.25, 6.54], [7.83, 2.59, 7.45], [7.5, 2.1, 1.48], [3.21, 1.74, 2.45], [2.87, 6.96, 10.13], [3.08, 5.89, 2.64], [0.91, 5.75, 5.08], [5.2, 2.21, 10.05], [2.75, 8.25, 5.87]], "Zn": [[2.63, 2.05, 8.37], [2.06, 0.45, 5.53], [0.05, 6.26, 1.14], [9.3, 8.0, 4.38], [5.03, 4.85, 7.91], [3.11, 9.69, 9.05], [5.79, 5.17, 1.05], [10.29, 1.64, 9.97], [6.89, 0.78, 4.52]]}}, "density": {"method": "The volume that VASP's r²SCAN+rVV10 gave after the learned potential's quench.", "known_error": "It was 4% from the measured density (root mean square) in 45 oxide glasses and dense films.", "g_per_cm3": 6.61}, "thermal_conductivity": {"method": "Calculated by the harmonic theory of Allen and Feldman, in r²SCAN+rVV10 without spin, by our plane-wave PAW DFT code. That relaxed the cell's atoms again at its volume, to 0.003 eV/Å, and found its force constants by perturbation theory, at 500 eV and Γ. They were interpolated to 4×4×4 wavevectors, with the long-ranged forces of the Born charges. A mode's diffusivity sums its couplings to the others by the heat flux, and we gave that sum's delta function a Gaussian's standard deviation of 1.1 meV, which is four spacings of the lower half of the modes. The modes have Bose–Einstein statistics, and the structure is frozen at every temperature. Anharmonicity, the long free paths of sound waves, any electrons' heat and a film's interfaces are left out.", "known_error": "It usually reads low, and it failed its check on films. For about 55 bulk oxide glasses at room temperature, it gave a median 0.8 of the measured value, and 0.65 to 1.1 for eight in ten. About a quarter of those were measured as diffusivities, which we multiplied by our own heat capacities. For 19 oxide and nitride films the median was 0.8 too, but that range was 0.5 to 1.6, and it predicted the changes between one laboratory's films no better than assuming none. In–Zn and In–Ga–Zn oxides read 0.45 to 0.75, and no oxide of Hf or Zr could be checked. Other temperatures are nearly unchecked, and the cold values can be much lower still, as Si₃N₄'s was at 100 K.", "at_300_k_w_per_m_k": 0.82, "along_x_y_and_z_at_300_k_w_per_m_k": [0.831, 0.84, 0.789], "by_temperature_w_per_m_k": {"100 K": 0.462, "150 K": 0.606, "200 K": 0.705, "250 K": 0.773, "300 K": 0.82, "400 K": 0.877, "500 K": 0.907, "600 K": 0.925}}, "dielectric_response": {"method": "Perturbation theory in r²SCAN+rVV10 by our DFT code, on a shifted 2×2×2 mesh, with the ions' part from the harmonic modes at Γ. One soft mode can dominate that part in a cell.", "known_error": "These weren't themselves checked against measurements. In 356 oxide cells both constants were a median 2% above those of a method in VASP, whose static constant erred by about 25% against measured oxides. That one was 1.6 to 1.8 times too high for five of nine films with much La or Zr, and only 0.4 to 0.6 of the four highest measured constants, those of Nb₂O₅, SrTa₂O₆, LaLuO₃ and a bismuth borate.", "electronic_dielectric_constant": 4.35, "static_dielectric_constant": 14.1, "mean_born_charges_e": {"In": 3.35, "O": -2.11, "Sn": 3.99, "Zn": 2.18}}, "run_times": ["r²SCAN+rVV10 relaxation, perturbation theory with a field and Allen–Feldman sums in our DFT code (98 atoms): 694 s on 16 vCPUs (AMD EPYC)."]}